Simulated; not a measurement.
{"formula": "MgVSiO5", "space_group": "P1", "property": "band gap and magnetic moments under pressure", "method": {"name": "r²SCAN+U (U = 1 eV on V), from cells of slightly less and more volume with the shape and atoms relaxed, at 0 K", "program": "dft", "known_error": "In our tests of r²SCAN on nine mostly stiff crystals without moments, the gap's dE/d ln V was on average 1.0 eV from the measured one and its dE/dP 7 meV per GPa, though a soft crystal's error per GPa can be many times that, and those tests say nothing of a magnet's slopes."}, "notes": ["The remaining notes are on the crystal's structure and ground state.", "r²SCAN+U can choose the wrong magnetic order, or give one to a crystal that really has none.", "A U can give moments to a compound with one d electron that really has none, as it does the metal SrVO₃, and VO₂, whose ions really pair."], "caution": "The crystal's structure or ground state is in some doubt; see the notes after the results.", "values": {"gap_slope_with_pressure_meV_per_GPa": -35.7, "gap_slope_with_log_volume_eV": 4.12, "least_direct_gap_slope_with_log_volume_eV": 4.09, "log_moment_slope_with_log_volume": 0.31, "hydrostatic_bulk_modulus_GPa": 116}, "structure": {"cell": {"a": 5.083, "b": 5.325, "c": 6.952, "alpha": 104.85, "beta": 101.59, "gamma": 107.94}, "sites": [["Mg", "1a", 0, 0, 0], ["Mg", "1a", 0.2895, 0.6078, 0.4971], ["V", "1a", 0.6307, 0.287, 0.2165], ["V", "1a", 0.6653, 0.2714, 0.7106], ["Si", "1a", 0.3446, 0.6012, 0.934], ["Si", "1a", 0.9569, 0.9516, 0.4463], ["O", "1a", 0.0712, 0.4888, 0.7217], ["O", "1a", 0.2538, 0.0436, 0.6333], ["O", "1a", 0.3334, 0.3871, 0.0665], ["O", "1a", 0.3471, 0.8992, 0.0738], ["O", "1a", 0.5449, 0.3568, 0.443], ["O", "1a", 0.63, 0.6429, 0.8505], ["O", "1a", 0.6799, 0.9262, 0.5355], ["O", "1a", 0.7517, 0.2213, 0.9415], ["O", "1a", 0.9424, 0.6478, 0.3051], ["O", "1a", 0.9531, 0.1491, 0.2986]], "relaxed_in": "r²SCAN+U (U = 1 eV on V)", "starting_structure": "a calculated one from the Materials Project"}, "ground_state": {"method": "r²SCAN+U", "program": "dft", "energy_above_hull_meV_per_atom": 46, "band_gap_eV": 1.35, "magnetic_order": "antiferromagnetic", "kind_of_order_is_decided_in_this_method": false}, "notes_on_the_results": {"notes": ["With 2% less and more volume (steps of 0.02 in ln V), and the shape and atoms relaxed, in the same magnetic order, the pressure changes by +2.48 and −2.14 GPa, which is a bulk modulus of 116 GPa. Each 1% of volume changes a by 0.29%, b by 0.12% and c by 0.55%, and the angles too.", "The r²SCAN+U gap changes by −82 meV when squeezed and by +82 meV when stretched, so dE/d ln V is 4.12 eV and dE/dP is −35.7 meV per GPa.", "The least direct gap changes by −82 meV when squeezed and by +82 meV when stretched, so its dE/d ln V is 4.09 eV and its dE/dP is −35.4 meV per GPa.", "The integral of the spin density's size, which is 0.16 μB per atom, changes by −0.68% when squeezed and by +0.57% when stretched, so d ln m/d ln V is 0.31.", "The remaining notes are on the crystal's structure and ground state.", "Learned potentials relaxed some other structures of this formula and put them higher, and DFT didn't calculate them, so one may still be lower.", "The magnetic order is undecided, since the lowest states are too close to rank with confidence.", "The gap depends on the order: in r²SCAN+U and on the same k-points, another state, with a net moment of 1.0 μB per formula unit, has a gap that is 0.08 eV narrower."]}, "run_times": {"this_property": ["r²SCAN+U relaxation in a fixed cell, 11 runs (32 atoms, 140 k-points, spin-polarised): from 2.5 min (5 steps) to 9.1 min (6 steps) on 16 vCPUs (Intel Xeon), summing to 50 min.", "r²SCAN+U single point with band energies, 3 runs (32 atoms, 140 k-points, spin-polarised): from 1.8 min (bands at 84 k-points) to 2.1 min (bands at 38 k-points) on 16 vCPUs (Intel Xeon), summing to 5.7 min.", "Together these used 15 vCPU-hours."]}}